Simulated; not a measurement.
{"material": "amorphous SiO₂/largely crystalline HfO₂ with an oxide layer of 75% Ge and 25% B", "family": "dipole layers between amorphous silica and largely crystalline hafnia", "design": {"dopant": "Ge", "codopant": "B", "share": 25}, "added_cations_1e14_per_cm2": {"B": 1.81, "Ge": 5.44}, "method": "Learned potentials made this structure. NEP89 quenched the two films, and PET-MAD relaxed them, and then, with every mass set to 25 u, melted the middle of the stack at 5000 K, held it at 3200 K for 4.5 ps, cooled it to 1400 K in 9 ps and then to 100 K, and relaxed it. r²SCAN at 500 eV (PAW, Γ point, dipole correction) then relaxed it for up to 12 steps, towards 0.12 eV/Å. Atoms tagged 0 stayed where the potentials put them, and those tagged 2 moved as one body. The undoped stacks' and crystalline oxides' values were calculated beforehand in the DFT code, with the same PAW files. A threshold shift is the vacuum step of a blank, which is the same stack with a layer of HfO₂, less this stack's.", "check_against_measurements": "This method missed its check: for six elements, differences between mean shifts were 0.32 V off, where 0.25 was allowed and predicting no change gives 0.44. That supports a large change's direction, and not its size. The other quantities are unchecked. No measured shift was compared for B. No measured shift was compared for Ge.", "limits": "There is no silicon channel, gate metal or fixed charge, and the layer was put at the interface by hand. The potentials have no explicit long-range electrostatics. PET-MAD's energies favour large dipoles more than r²SCAN's do, so it probably exaggerates differences between layers. The slab's free faces can set its gap. The melt's height is fixed by an assumed volume for each oxide, which the added thickness mostly repeats.", "note": "This is one small glass. Its step scatters from glass to glass by 0.6 to 1.2 V, depending on the layer, so only the mean of many is a prediction. A state's shares are as the DFT code divides it among the atoms, and another division would give other shares.", "zero_of_the_shifts": "The blank only adds HfO₂ to HfO₂, which should shift nothing, yet its vacuum step lies 0.26 ± 0.05 V from that of the stack with no layer, for an unknown cause. So the zero of these shifts is unsure by about that much, and those from the blank were mostly more negative than the measured ones. This layer's mean shift is negative from the blank and positive from the stack with no layer, so the calculation doesn't show which way it moves a threshold.", "threshold_shift_of_all_cells_V": {"mean": -0.161, "standard_error": 0.087, "cells": 124, "mean_from_the_stack_with_no_layer": 0.099}, "r2SCAN": {"vacuum_step_hafnia_less_silica_eV": -1.591, "slab_gap_eV": 3.596, "highest_filled_state_shares": {"O": 0.95, "Si": 0.0, "Hf": 0.05, "Ge": 0.0, "B": 0.0}, "lowest_empty_state_shares": {"O": 0.53, "Si": 0.01, "Hf": 0.25, "Ge": 0.21, "B": 0.0}, "threshold_shift_V": 0.615, "largest_force_left_eV_per_angstrom": 0.798, "dopants": {"B": {"effective_coordination_number": 2.97, "oxygen_bond_angstrom": 1.38, "share_of_its_oxygens_on_Si": 0.5, "share_of_its_oxygens_on_Hf": 0.33}, "Ge": {"effective_coordination_number": 4.27, "oxygen_bond_angstrom": 1.798, "share_of_its_oxygens_on_Si": 0.26, "share_of_its_oxygens_on_Hf": 0.65}}, "Si_O_Si_bridges": 41, "oxygens_on_one_Si": 14, "O_O_bonds": 0}, "structure_from_the_learned_potentials": {"cell_angstrom": [10.5, 10.5, 29.0], "elements": "O O O O O O Si O Si Si Si O O O O O Si Si Si O O O O O O Si Si Si O O O Si O O O O Si O O O O Si O O O O Si Si O O Si Si O O Si O O O O O Si Si Si Si O O O Si O O O Si O O Hf O O Hf O Hf O O O Hf O Hf O O O O Hf O Hf Hf Hf Hf O O O O O O Hf O O O Hf O Hf O O O O Hf O O Hf Hf O O O Hf O O Hf O Hf O O O Hf Hf O O O Hf Hf O O O O Hf O O Ge B O O Ge O B O O O O O O O O Ge Ge O Ge O O Ge O", "tags": "10111001101101000101001001100010000101111001000010001111001111100101010121112212222122111221211121121122211112112222121221122112211122122111222111111111111111111111111", "positions_angstrom": [[8.202, 2.581, 9.848], [5.072, 6.774, 6.418], [6.566, 4.508, 9.95], [8.25, 4.085, 11.884], [0.257, 5.608, 14.382], [7.881, 7.636, 6.08], [1.552, 8.604, 6.423], [7.457, 6.741, 10.572], [5.328, 4.358, 11.042], [4.148, 9.952, 6.255], [7.16, 10.058, 11.038], [8.069, 4.84, 14.407], [2.979, 3.093, 6.325], [3.632, 1.035, 12.542], [3.766, 5.393, 8.147], [9.77, 1.144, 8.512], [4.413, 2.364, 6.556], [0.669, 9.452, 14.005], [8.202, 1.289, 8.916], [3.777, 4.768, 10.64], [1.189, 4.68, 7.907], [5.832, 3.13, 6.248], [0.585, 9.131, 12.416], [2.469, 7.542, 7.287], [9.342, 5.638, 5.359], [3.326, 5.937, 9.619], [10.103, 9.212, 11.133], [9.357, 4.074, 5.806], [6.7, 7.83, 8.272], [0.802, 9.751, 7.286], [1.661, 6.25, 9.686], [0.252, 5.694, 8.768], [4.373, 0.968, 5.708], [9.897, 6.681, 7.767], [2.63, 5.498, 5.824], [6.186, 8.804, 10.805], [3.447, 0.871, 8.709], [7.444, 0.047, 9.526], [0.447, 9.924, 9.94], [5.681, 5.226, 12.362], [5.154, 2.787, 11.311], [7.42, 2.819, 6.528], [1.883, 1.278, 8.526], [6.741, 2.698, 13.761], [0.444, 3.66, 5.718], [4.423, 2.023, 8.145], [1.805, 4.212, 6.45], [0.62, 0.262, 8.526], [8.67, 9.902, 11.643], [3.784, 10.035, 7.848], [9.432, 7.019, 6.227], [6.34, 7.835, 6.694], [4.002, 3.763, 14.124], [9.548, 4.948, 9.694], [6.198, 7.524, 9.818], [9.595, 7.762, 10.59], [8.34, 2.939, 5.12], [7.462, 1.465, 7.461], [8.263, 10.02, 17.653], [4.014, 0.597, 10.183], [4.78, 1.245, 11.446], [8.175, 4.142, 10.259], [6.792, 8.381, 15.379], [3.541, 6.37, 6.873], [8.438, 3.956, 7.204], [4.615, 7.025, 9.886], [2.795, 9.296, 5.55], [8.092, 3.572, 13.402], [5.598, 9.187, 6.13], [9.435, 2.683, 13.631], [0.24, 7.899, 5.684], [10.488, 1.827, 14.474], [7.707, 3.135, 21.862], [5.054, 5.686, 15.674], [6.883, 5.978, 19.974], [9.817, 5.906, 16.864], [7.706, 10.136, 21.862], [3.868, 1.381, 22.359], [4.024, 6.557, 18.19], [1.203, 6.63, 23.454], [7.75, 1.383, 23.819], [10.235, 6.632, 22.06], [10.234, 3.132, 22.062], [10.219, 4.985, 18.612], [2.498, 4.881, 23.83], [1.203, 3.13, 23.455], [0.648, 0.125, 17.927], [3.69, 10.31, 17.928], [1.207, 1.46, 20.26], [7.75, 4.882, 23.817], [6.457, 3.13, 23.449], [3.961, 8.071, 20.228], [9.12, 4.881, 22.346], [2.231, 3.119, 19.775], [4.909, 6.274, 13.84], [7.767, 9.87, 19.586], [0.057, 1.38, 23.875], [3.659, 2.899, 18.115], [6.756, 7.792, 19.35], [5.311, 1.38, 23.88], [0.069, 2.18, 16.011], [8.631, 3.482, 17.983], [1.203, 10.13, 23.455], [0.056, 4.882, 23.876], [2.457, 6.634, 21.873], [0.592, 3.164, 18.376], [4.321, 4.832, 17.259], [1.15, 4.889, 20.134], [2.122, 4.6, 14.234], [10.233, 10.13, 22.063], [1.578, 2.304, 13.978], [2.265, 8.327, 16.645], [4.981, 10.13, 22.067], [6.457, 6.629, 23.448], [2.498, 1.384, 23.831], [5.31, 8.379, 23.88], [4.961, 8.468, 18.458], [9.12, 1.381, 22.347], [4.323, 1.336, 15.152], [2.455, 3.135, 21.872], [7.708, 6.634, 21.862], [2.569, 6.527, 19.764], [9.151, 0.886, 19.821], [2.498, 8.383, 23.828], [3.87, 8.38, 22.357], [9.293, 8.721, 20.237], [0.98, 6.744, 16.229], [5.31, 4.88, 23.88], [7.749, 8.382, 23.816], [6.275, 1.963, 18.708], [0.49, 10.205, 20.105], [9.769, 1.729, 17.743], [0.056, 8.379, 23.877], [4.981, 3.13, 22.067], [5.824, 8.016, 14.115], [6.457, 10.129, 23.449], [9.121, 8.38, 22.346], [0.266, 8.186, 14.894], [8.706, 5.326, 19.972], [6.204, 4.758, 18.428], [4.982, 6.63, 22.065], [3.868, 4.88, 22.358], [2.455, 10.136, 21.872], [3.704, 4.868, 20.216], [2.051, 9.56, 17.787], [7.79, 0.147, 16.505], [1.673, 8.768, 19.348], [2.954, 6.198, 13.538], [6.947, 3.204, 17.707], [2.166, 10.041, 14.422], [8.592, 7.089, 11.278], [5.937, 8.24, 16.754], [2.374, 5.092, 16.106], [6.203, 0.566, 11.85], [7.288, 9.968, 15.435], [1.255, 6.39, 18.232], [3.794, 1.582, 20.27], [7.978, 1.516, 16.537], [5.783, 3.344, 16.353], [4.634, 1.253, 18.806], [9.044, 6.303, 14.255], [5.736, 10.196, 19.252], [2.945, 1.048, 14.089], [8.767, 6.846, 12.605], [10.222, 0.264, 14.228], [5.31, 2.765, 14.743], [8.123, 7.426, 15.249]]}, "structure_after_r2SCAN": {"cell_angstrom": [10.5, 10.5, 29.0], "elements": "O O O O O O Si O Si Si Si O O O O O Si Si Si O O O O O O Si Si Si O O O Si O O O O Si O O O O Si O O O O Si Si O O Si Si O O Si O O O O O Si Si Si Si O O O Si O O O Si O O Hf O O Hf O Hf O O O Hf O Hf O O O O Hf O Hf Hf Hf Hf O O O O O O Hf O O O Hf O Hf O O O O Hf O O Hf Hf O O O Hf O O Hf O Hf O O O Hf Hf O O O Hf Hf O O O O Hf O O Ge B O O Ge O B O O O O O O O O Ge Ge O Ge O O Ge O", "tags": "10111001101101000101001001100010000101111001000010001111001111100101010121112212222122111221211121121122211112112222121221122112211122122111222111111111111111111111111", "positions_angstrom": [[8.202, 2.608, 9.827], [5.072, 6.774, 6.418], [6.591, 4.606, 9.841], [8.226, 4.227, 11.82], [0.32, 5.891, 14.199], [7.881, 7.636, 6.08], [1.552, 8.604, 6.423], [7.44, 6.816, 10.645], [5.367, 4.388, 10.95], [4.148, 9.952, 6.255], [7.102, 10.074, 11.054], [7.966, 4.964, 14.433], [2.979, 3.093, 6.325], [3.577, 1.443, 12.45], [3.766, 5.393, 8.147], [9.77, 1.144, 8.512], [4.413, 2.364, 6.556], [0.684, 9.722, 13.892], [8.202, 1.289, 8.916], [3.786, 4.734, 10.596], [1.189, 4.68, 7.907], [5.832, 3.13, 6.248], [0.606, 9.202, 12.374], [2.469, 7.542, 7.287], [9.342, 5.638, 5.359], [3.327, 5.934, 9.618], [10.075, 9.19, 11.13], [9.357, 4.074, 5.806], [6.7, 7.83, 8.272], [0.802, 9.751, 7.286], [1.665, 6.244, 9.684], [0.252, 5.694, 8.768], [4.373, 0.968, 5.708], [9.897, 6.681, 7.767], [2.63, 5.498, 5.824], [6.11, 8.85, 10.755], [3.447, 0.871, 8.709], [7.403, 0.096, 9.556], [0.394, 9.877, 9.899], [5.68, 5.254, 12.277], [5.316, 2.797, 11.113], [7.42, 2.819, 6.528], [1.883, 1.278, 8.526], [6.732, 2.825, 13.65], [0.444, 3.66, 5.718], [4.423, 2.023, 8.145], [1.805, 4.212, 6.45], [0.62, 0.262, 8.526], [8.626, 9.869, 11.617], [3.784, 10.035, 7.848], [9.432, 7.019, 6.227], [6.34, 7.835, 6.694], [3.934, 3.905, 14.074], [9.56, 4.949, 9.662], [6.194, 7.538, 9.826], [9.628, 7.682, 10.745], [8.34, 2.939, 5.12], [7.462, 1.465, 7.461], [7.746, 10.098, 17.455], [3.992, 0.598, 10.191], [4.779, 1.329, 11.4], [8.173, 4.183, 10.202], [6.589, 8.768, 15.147], [3.541, 6.37, 6.873], [8.438, 3.956, 7.204], [4.608, 7.022, 9.883], [2.795, 9.296, 5.55], [8.052, 3.766, 13.352], [5.598, 9.187, 6.13], [9.44, 2.958, 13.578], [0.24, 7.899, 5.684], [10.459, 2.043, 14.382], [7.171, 3.438, 21.557], [5.064, 5.989, 15.461], [6.445, 6.334, 19.62], [9.603, 6.268, 16.323], [7.17, 10.439, 21.558], [3.332, 1.685, 22.055], [3.85, 6.695, 18.034], [0.667, 6.934, 23.15], [7.215, 1.687, 23.515], [9.699, 6.936, 21.756], [9.698, 3.435, 21.758], [9.844, 5.411, 18.304], [1.962, 5.184, 23.526], [0.667, 3.434, 23.15], [0.059, 0.104, 17.572], [3.172, 10.741, 17.647], [0.578, 1.815, 19.399], [7.214, 5.186, 23.513], [5.922, 3.433, 23.144], [3.475, 8.401, 19.906], [8.584, 5.185, 22.042], [1.872, 3.504, 19.419], [4.971, 6.53, 13.621], [7.203, 10.162, 19.31], [-0.479, 1.684, 23.57], [3.4, 3.19, 17.85], [6.246, 8.135, 19.014], [4.775, 1.683, 23.576], [-0.102, 2.214, 15.934], [8.449, 3.774, 17.911], [0.668, 10.433, 23.15], [-0.48, 5.185, 23.572], [1.921, 6.938, 21.568], [0.48, 3.789, 17.864], [4.239, 5.055, 16.965], [0.655, 5.25, 19.851], [2.1, 4.857, 14.014], [9.697, 10.434, 21.759], [1.546, 2.551, 13.971], [2.425, 8.509, 16.74], [4.445, 10.434, 21.763], [5.921, 6.933, 23.144], [1.962, 1.687, 23.527], [4.774, 8.683, 23.575], [4.41, 8.778, 17.981], [8.585, 1.684, 22.043], [4.351, 1.468, 15.034], [1.92, 3.439, 21.567], [7.172, 6.938, 21.557], [2.2, 6.854, 19.463], [8.657, 1.158, 19.571], [1.962, 8.686, 23.524], [3.334, 8.684, 22.053], [8.811, 9.026, 19.95], [1.013, 7.02, 15.958], [4.774, 5.184, 23.575], [7.214, 8.686, 23.512], [5.922, 2.21, 18.654], [-0.053, 10.415, 19.813], [9.779, 2.144, 17.783], [-0.48, 8.683, 23.572], [4.446, 3.434, 21.763], [5.744, 8.35, 13.811], [5.922, 10.433, 23.145], [8.585, 8.684, 22.042], [0.307, 8.592, 14.954], [8.304, 5.796, 19.63], [5.99, 4.918, 18.228], [4.446, 6.933, 21.761], [3.332, 5.184, 22.054], [1.92, 10.44, 21.568], [3.201, 5.115, 19.947], [1.63, 9.838, 17.585], [7.51, 0.414, 16.396], [1.195, 9.03, 19.15], [3.024, 6.407, 13.32], [6.802, 3.254, 17.57], [2.179, 10.288, 14.306], [8.546, 7.122, 11.449], [5.535, 8.687, 16.394], [2.356, 5.4, 15.89], [6.126, 0.558, 11.886], [7.098, 10.371, 15.206], [0.87, 6.758, 17.927], [3.246, 1.875, 19.976], [7.761, 1.782, 16.638], [5.689, 3.548, 16.196], [4.225, 1.568, 18.557], [8.906, 6.457, 14.536], [5.174, 10.459, 18.933], [2.926, 1.323, 14.021], [8.592, 6.957, 12.787], [10.232, 0.525, 13.937], [5.283, 2.921, 14.598], [7.867, 7.761, 15.211]]}, "run_times": ["melt and quench of 2 cells with the learned potential PET-MAD, 64 runs (167 atoms): 2,628 to 5,734 s each on 4 vCPUs (AMD EPYC, Intel Xeon).", "r²SCAN relaxation, 127 runs (167 atoms): 89 to 947 s each on 16 vCPUs (AMD EPYC, Intel Xeon).", "HSE06 single point, 4 runs (167 atoms): 550 to 1,149 s each on 16 vCPUs (AMD EPYC, Intel Xeon)."]}